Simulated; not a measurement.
{"material": "Hf0.5Zr0.5O2 with In on 12.5% of the cation sites and Ta on 12.5% of the cation sites, stress-free", "series": ["Hf0.5Zr0.5O2 with 4 X on cation sites and 4 Ta on cation sites, in a cell of 32 formula units, stress-free: the element X changes", "Hf0.5Zr0.5O2 with n In on cation sites and n Ta on cation sites, in a cell of 32 formula units, stress-free: the number n changes", "Fluorite oxides with 4 In on cation sites and 4 Ta on cation sites, in a cell of 32 formula units, stress-free: the host changes"], "method": "Plane-wave PAW DFT in our DFT code, with static nuclei, in a neutral periodic cell of 32 formula units, Hf12Zr12In4Ta4O64. Structures were searched with the learned potential PET-MAD, which also proposed the steps, and relaxed on r²SCAN+rVV10's forces at the k-point (¼, ¼, ¼). Values in r²SCAN, PBEsol and LDA are each relaxed again in that functional, on its own lattice, and HSE06's are single points on the r²SCAN+rVV10 structures. Energies, gaps and charges are taken on four k-points that include Γ, after a search for lower electronic states, which also tries spin in the main method, and in the others if the gap is narrow. A gap is between the last filled and the first empty level there, a defect's included. The smooth cutoff is centred at 570 eV, or 510 eV in HSE06. The cell's edges are free and its angles held, but for the monoclinic phase's own. The polar phase's long axis is a, its polar and spacer layers alternate along b, and its polar axis is c. Space groups are those of the pure oxides. Each phase was tested for a plateau by relaxing its atoms further, towards 0.001 eV/Å, and then its cell if they moved, and any fall of over 0.5 meV per formula unit was kept. The cations are in one fixed quasi-random arrangement. Coordinations are Hoppe's effective ones, with their weighted bond lengths. The search for the tetragonal phase leans against forms in which Hf and Zr lose their eighth bond, and of two searches for a sevenfold phase, one that keeps it whole is preferred to one that half collapses. Two cells' levels are lined up by the mean electrostatic potential at their O atoms. There is no vibrational, surface or interface energy.", "known_errors": ["The checks against measurements give mean differences, for r²SCAN+rVV10 unless another method is named. Our marks were set beforehand. A value's is in brackets, and changes between compositions or stresses have to be within 50% of their size, with 80% going the right way.", "The polar phase's lattice constants, against measured ones of HfO2 with Ce, Y or Zr and of ZrO2: 0.6% off on 16 values (mark 1%). This met our marks.", "The HSE06 gap, against a film of Hf0.5Zr0.5O2: 6% too high on 1 value (mark 10%). This met our marks.", "The tetragonal phase's energy over the monoclinic's at 0 K, against the heats of that change in hot HfO2 and ZrO2: 28% too high on 2 values (mark 30%); the change is 98% off. This missed our marks.", "Whether the dopants with which one lab found a high remanent polarisation (Y, La, Sr, Ba, Nd, Sm and Er) favour polar over monoclinic HfO2, at 6.25%, more than those with a low one (Al, Ga, In, Mg, Co and Ni): 42 of 42 pairs go the right way. This met our marks. The order within either group wasn't tested.", "Which way HfO2's phases move with more Y, Sr, Ba, Mg or Ce, against experiment: 5 of 6 go the right way. This met our marks. The wrong one is Mg's.", "Other dopants weren't checked, nor the effects of vacancies or strain.", "VASP's r²SCAN+rVV10 differs by 6% on 23 energies (of 36 meV per formula unit on average).", "In undoped crystals, on 33 energies (of 47 meV per formula unit on average), the differences from the RPA are 6% for r²SCAN+rVV10, 33% for r²SCAN, 13% for PBEsol, 35% for LDA and 50% for HSE06.", "A doped cell's stress-free phases are searched twice, the second time harder. So a lower form may remain.", "Another quasi-random arrangement of the dopants changed 84 energies between phases by 24% on average, and 28 meV per formula unit at most."], "energy_over_the_polar_phase_meV_per_formula_unit": {"monoclinic (P2₁/c)": {"r²SCAN+rVV10": -27.7, "r²SCAN": -43.5, "PBEsol": -44.4, "LDA": -33.0, "HSE06": -53.3, "methods_agree_on_the_sign": "yes"}, "antipolar orthorhombic (Pbca)": {"r²SCAN+rVV10": -15.7, "r²SCAN": -10.5, "PBEsol": -12.6, "LDA": -15.4, "HSE06": -7.4, "methods_agree_on_the_sign": "yes"}, "tetragonal (P4₂/nmc)": {"r²SCAN+rVV10": 43.0, "r²SCAN": 35.5, "PBEsol": 38.9, "LDA": 37.9, "HSE06": 37.8, "methods_agree_on_the_sign": "yes"}, "non-polar orthorhombic (Pbcn)": {"r²SCAN+rVV10": 39.4, "r²SCAN": -2.5, "PBEsol": 37.6, "LDA": 93.5, "HSE06": -32.0, "methods_agree_on_the_sign": "no"}}, "lowest_of_these": {"r²SCAN+rVV10": "monoclinic", "r²SCAN": "monoclinic", "PBEsol": "monoclinic", "LDA": "monoclinic", "HSE06": "monoclinic"}, "r²SCAN+rVV10_over_the_polar_phase_in_two_other_quasi_random_arrangements_searched_once_meV_per_formula_unit": [{"monoclinic": -32.7, "antipolar": -19.4, "tetragonal": 47.1, "Pbcn": 34.8}, {"monoclinic": -34.3, "antipolar": -17.8, "Pbcn": 26.3}], "changes": {"from": "Hf0.5Zr0.5O2, stress-free", "the monoclinic (P2₁/c) phase's energy over the polar phase's, in meV per formula unit": {"r²SCAN+rVV10": 11.2, "r²SCAN": 12.2, "PBEsol": 12.0, "LDA": 11.2, "HSE06": 12.3, "methods_agree_on_the_sign": "yes"}, "the antipolar orthorhombic (Pbca) phase's energy over the polar phase's, in meV per formula unit": {"r²SCAN+rVV10": 1.1, "r²SCAN": 2.5, "PBEsol": 1.4, "LDA": 0.5, "HSE06": 3.1, "methods_agree_on_the_sign": "too close to tell"}, "the tetragonal (P4₂/nmc) phase's energy over the polar phase's, in meV per formula unit": {"r²SCAN+rVV10": -10.9, "r²SCAN": -20.9, "PBEsol": -11.6, "LDA": -1.3, "HSE06": -16.4, "methods_agree_on_the_sign": "too close to tell"}, "the non-polar orthorhombic (Pbcn) phase's energy over the polar phase's, in meV per formula unit": {"r²SCAN+rVV10": -48.9, "r²SCAN": -49.0, "PBEsol": -47.9, "LDA": -50.1, "HSE06": -51.5, "methods_agree_on_the_sign": "yes"}, "the polar phase's gap, in eV": {"r²SCAN+rVV10": -0.48, "r²SCAN": -0.47, "PBEsol": -0.45, "LDA": -0.47, "HSE06": -0.49, "methods_agree_on_the_sign": "yes"}, "the polar phase's last filled and first empty levels, in eV": {"HSE06": [0.08, -0.4]}}, "phases": {"polar orthorhombic (Pca2₁)": {"search": "PET-MAD relaxed 51 starts, of which 51 kept this phase, and r²SCAN+rVV10 refined 2.", "r²SCAN+rVV10": {"a_b_c_A": [5.251, 5.024, 5.062], "volume_per_cation_site_A3": 33.38, "by_element": {"In": {"coordination": 6.5, "bond_A": 2.192, "bader_charge_e": 2.03}, "Hf": {"coordination": 6.7, "bond_A": 2.131, "bader_charge_e": 2.73}, "Zr": {"coordination": 6.7, "bond_A": 2.142, "bader_charge_e": 2.69}, "Ta": {"coordination": 6.5, "bond_A": 2.04, "bader_charge_e": 3.04}, "O": {"coordination": 3.3, "bond_A": 2.125, "bader_charge_e": -1.33}}, "mean_anion_shifts_from_fluorite_A": {"tetragonal_along_a": 0.362, "polar_along_c": 0.283, "antipolar_along_c": 0.288}, "rms_shift_from_the_pure_phase_A": 0.08}, "r²SCAN": {"a_b_c_A": [5.272, 5.036, 5.078]}, "PBEsol": {"a_b_c_A": [5.247, 5.023, 5.059]}, "LDA": {"a_b_c_A": [5.198, 4.985, 5.015]}, "gap_eV": {"r²SCAN+rVV10": 4.1, "r²SCAN": 4.11, "PBEsol": 3.58, "LDA": 3.58, "HSE06": 5.23}}, "monoclinic (P2₁/c)": {"search": "PET-MAD relaxed 51 starts, of which 51 kept this phase, and r²SCAN+rVV10 refined 2.", "r²SCAN+rVV10": {"a_b_c_A": [5.262, 5.097, 5.197], "angles_deg": [90.0, 90.0, 98.9], "volume_per_cation_site_A3": 34.44, "by_element": {"In": {"coordination": 6.5, "bond_A": 2.185, "bader_charge_e": 2.03}, "Hf": {"coordination": 6.7, "bond_A": 2.128, "bader_charge_e": 2.72}, "Zr": {"coordination": 6.7, "bond_A": 2.137, "bader_charge_e": 2.68}, "Ta": {"coordination": 6.5, "bond_A": 2.041, "bader_charge_e": 3.04}, "O": {"coordination": 3.4, "bond_A": 2.124, "bader_charge_e": -1.33}}}, "r²SCAN": {"a_b_c_A": [5.312, 5.124, 5.187], "angles_deg": [90.0, 90.0, 99.1]}, "PBEsol": {"a_b_c_A": [5.279, 5.104, 5.185], "angles_deg": [90.0, 90.0, 99.2]}, "LDA": {"a_b_c_A": [5.216, 5.056, 5.155], "angles_deg": [90.0, 90.0, 99.1]}, "gap_eV": {"r²SCAN+rVV10": 3.88, "r²SCAN": 3.87, "PBEsol": 3.33, "LDA": 3.34, "HSE06": 4.97}, "last_filled_and_first_empty_levels'_shifts_from_the_polar_phase_eV": {"HSE06": [0.01, -0.25]}}, "antipolar orthorhombic (Pbca)": {"search": "PET-MAD relaxed 51 starts, of which 51 kept this phase, and r²SCAN+rVV10 refined 2.", "r²SCAN+rVV10": {"a_b_c_A": [5.226, 5.001, 5.062], "volume_per_cation_site_A3": 33.08, "by_element": {"In": {"coordination": 6.8, "bond_A": 2.202, "bader_charge_e": 2.04}, "Hf": {"coordination": 6.8, "bond_A": 2.135, "bader_charge_e": 2.73}, "Zr": {"coordination": 6.8, "bond_A": 2.145, "bader_charge_e": 2.69}, "Ta": {"coordination": 6.7, "bond_A": 2.047, "bader_charge_e": 3.04}, "O": {"coordination": 3.4, "bond_A": 2.129, "bader_charge_e": -1.33}}}, "r²SCAN": {"a_b_c_A": [5.237, 5.015, 5.077]}, "PBEsol": {"a_b_c_A": [5.224, 4.999, 5.058]}, "LDA": {"a_b_c_A": [5.183, 4.959, 5.015]}, "gap_eV": {"r²SCAN+rVV10": 4.08, "r²SCAN": 4.08, "PBEsol": 3.59, "LDA": 3.59, "HSE06": 5.19}, "last_filled_and_first_empty_levels'_shifts_from_the_polar_phase_eV": {"HSE06": [-0.02, -0.07]}}, "tetragonal (P4₂/nmc)": {"search": "PET-MAD relaxed 99 starts, of which 96 kept this phase, and r²SCAN+rVV10 refined 12.", "r²SCAN+rVV10": {"a_b_c_A": [5.227, 5.065, 5.076], "volume_per_cation_site_A3": 33.6, "by_element": {"In": {"coordination": 5.8, "bond_A": 2.168, "bader_charge_e": 2.02}, "Hf": {"coordination": 6.4, "bond_A": 2.128, "bader_charge_e": 2.74}, "Zr": {"coordination": 6.4, "bond_A": 2.137, "bader_charge_e": 2.69}, "Ta": {"coordination": 5.6, "bond_A": 1.996, "bader_charge_e": 3.02}, "O": {"coordination": 3.1, "bond_A": 2.114, "bader_charge_e": -1.33}}, "rms_shift_from_the_pure_phase_A": 0.24, "share_of_Hf_and_Zr_with_eight_bonds_of_those_that_vacancies_allow": 0.75}, "r²SCAN": {"a_b_c_A": [5.308, 5.071, 5.095]}, "PBEsol": {"a_b_c_A": [5.213, 5.061, 5.075]}, "LDA": {"a_b_c_A": [5.15, 5.024, 5.034]}, "gap_eV": {"r²SCAN+rVV10": 4.23, "r²SCAN": 4.38, "PBEsol": 3.64, "LDA": 3.59, "HSE06": 5.35}, "last_filled_and_first_empty_levels'_shifts_from_the_polar_phase_eV": {"HSE06": [-0.1, 0.02]}}, "non-polar orthorhombic (Pbcn)": {"search": "PET-MAD relaxed 51 starts, of which 51 kept this phase, and r²SCAN+rVV10 refined 2.", "r²SCAN+rVV10": {"a_b_c_A": [5.717, 4.916, 5.206], "volume_per_cation_site_A3": 36.58, "by_element": {"In": {"coordination": 5.8, "bond_A": 2.15, "bader_charge_e": 2.03}, "Hf": {"coordination": 5.8, "bond_A": 2.079, "bader_charge_e": 2.74}, "Zr": {"coordination": 5.7, "bond_A": 2.092, "bader_charge_e": 2.7}, "Ta": {"coordination": 5.7, "bond_A": 1.982, "bader_charge_e": 3.05}, "O": {"coordination": 2.8, "bond_A": 2.075, "bader_charge_e": -1.34}}}, "r²SCAN": {"a_b_c_A": [5.75, 4.915, 5.226]}, "PBEsol": {"a_b_c_A": [5.722, 4.914, 5.202]}, "LDA": {"a_b_c_A": [5.623, 4.906, 5.14]}, "gap_eV": {"r²SCAN+rVV10": 4.47, "r²SCAN": 4.44, "PBEsol": 3.9, "LDA": 3.94, "HSE06": 5.59}, "last_filled_and_first_empty_levels'_shifts_from_the_polar_phase_eV": {"HSE06": [-0.29, 0.06]}}}, "r²SCAN+rVV10_structure_of_the_polar_phase": {"cell_A": [[10.501, 0.0, 0.0], [0.0, 10.049, 0.0], [0.0, 0.0, 10.124]], "fractional_positions": {"In": "0.0154 0.0056 0.0046; 0.4874 0.2476 0.2553; 0.5198 0.5030 0.5022; 0.7660 0.7490 0.0045", "Hf": "0.0179 0.0082 0.5002; 0.9863 0.2386 0.7519; 0.0148 0.5064 0.5009; 0.9828 0.7415 0.2526; 0.2686 0.2405 0.4993; 0.2650 0.7405 0.5003; 0.4838 0.2406 0.7490; 0.5158 0.5086 0.9981; 0.4842 0.7400 0.2492; 0.7350 0.0086 0.7527; 0.7646 0.2410 0.9978; 0.7660 0.2382 0.4978", "Zr": "0.9872 0.2405 0.2515; 0.0125 0.5078 0.0001; 0.9804 0.7438 0.7506; 0.2367 0.0097 0.2480; 0.2334 0.0092 0.7499; 0.2659 0.2397 0.9983; 0.2329 0.5069 0.7512; 0.2654 0.7426 0.9975; 0.5159 0.0113 0.0011; 0.5144 0.0090 0.4953; 0.7349 0.0108 0.2477; 0.7652 0.7420 0.4969", "Ta": "0.2322 0.5099 0.2500; 0.4832 0.7403 0.7485; 0.7325 0.5093 0.2468; 0.7338 0.5091 0.7502", "O": "0.1350 0.1508 0.1290; 0.1185 0.1442 0.3768; 0.1328 0.1448 0.6243; 0.1206 0.1487 0.8723; 0.0673 0.4164 0.1888; 0.1855 0.4114 0.4223; 0.0655 0.4080 0.6785; 0.1837 0.4124 0.9324; 0.1391 0.6403 0.1297; 0.1138 0.6414 0.3754; 0.1346 0.6415 0.6237; 0.1136 0.6432 0.8764; 0.0709 0.9061 0.1904; 0.1862 0.9098 0.4357; 0.0674 0.9097 0.6788; 0.1901 0.9103 0.9287; 0.3812 0.1110 0.1249; 0.3663 0.1002 0.3786; 0.3835 0.1025 0.6264; 0.3696 0.1060 0.8739; 0.3115 0.3566 0.1817; 0.4333 0.3322 0.4423; 0.3165 0.3394 0.6815; 0.4345 0.3417 0.9301; 0.3836 0.6031 0.1243; 0.3540 0.6067 0.3669; 0.3912 0.6124 0.6257; 0.3665 0.6077 0.8718; 0.3219 0.8416 0.1743; 0.4349 0.8343 0.4296; 0.3191 0.8334 0.6855; 0.4393 0.8354 0.9196; 0.6374 0.1437 0.1209; 0.6227 0.1438 0.3765; 0.6335 0.1411 0.6263; 0.6153 0.1504 0.8743; 0.5750 0.4174 0.1772; 0.6920 0.4075 0.4153; 0.5746 0.4103 0.6931; 0.6885 0.4160 0.9253; 0.6358 0.6412 0.1253; 0.6192 0.6422 0.3703; 0.6388 0.6441 0.6329; 0.6068 0.6414 0.8667; 0.5668 0.9081 0.1803; 0.6830 0.9107 0.4333; 0.5627 0.8978 0.6824; 0.6815 0.9190 0.9284; 0.8818 0.1131 0.1249; 0.8695 0.1035 0.3761; 0.8848 0.1097 0.6242; 0.8604 0.1131 0.8697; 0.8159 0.3505 0.1829; 0.9358 0.3360 0.4366; 0.8134 0.3494 0.6842; 0.9369 0.3375 0.9344; 0.8810 0.6007 0.1301; 0.8632 0.5984 0.3726; 0.8786 0.6000 0.6250; 0.8604 0.5963 0.8692; 0.8195 0.8403 0.1943; 0.9375 0.8334 0.4363; 0.8152 0.8427 0.6770; 0.9342 0.8357 0.9247"}}, "run_times": ["one phase's search with PET-MAD, and its r²SCAN+rVV10 relaxations in our DFT code, 20 runs (96 atoms): 90 to 1,498 s each on 8 vCPUs (AMD EPYC).", "tighter r²SCAN+rVV10 relaxations of the phases in our DFT code, 14 runs (96 atoms): 72 to 156 s each on 8 vCPUs (Intel Xeon).", "r²SCAN+rVV10 single points in our DFT code, with a search for lower electronic states and Bader charges (96 atoms): 1,109 s on 16 vCPUs (Intel Xeon 6975P-C).", "the phases, bands and saddle relaxed again in r²SCAN, in our DFT code, with steps from PET-MAD (96 atoms): 6,582 s on 8 vCPUs (Intel Xeon).", "tighter r²SCAN relaxations of the phases in our DFT code (96 atoms): 538 s on 8 vCPUs (AMD EPYC).", "r²SCAN single points in our DFT code, with a search for lower electronic states (96 atoms): 861 s on 16 vCPUs (Intel Xeon).", "the phases, bands and saddle relaxed again in PBEsol, in our DFT code, with steps from PET-MAD (96 atoms): 1,370 s on 8 vCPUs (Intel Xeon).", "tighter PBEsol relaxations of the phases in our DFT code (96 atoms): 431 s on 8 vCPUs (AMD EPYC).", "PBEsol single points in our DFT code, with a search for lower electronic states (96 atoms): 94 s on 16 vCPUs (AMD EPYC).", "the phases, bands and saddle relaxed again in LDA, in our DFT code, with steps from PET-MAD (96 atoms): 7,696 s on 8 vCPUs (Intel Xeon).", "tighter LDA relaxations of the phases in our DFT code (96 atoms): 361 s on 8 vCPUs (AMD EPYC).", "LDA single points in our DFT code, with a search for lower electronic states (96 atoms): 388 s on 16 vCPUs (Intel Xeon).", "HSE06 single points in our DFT code, with a search for lower electronic states (96 atoms): 4,299 s on 16 vCPUs (Intel Xeon).", "r²SCAN+rVV10 single points in our DFT code, with a search for lower electronic states, 2 runs (96 atoms): 125 to 149 s each on 16 vCPUs (AMD EPYC, Intel Xeon).", "HSE06 single points in our DFT code, with a search for lower electronic states (96 atoms): 107 s on one H100."]}